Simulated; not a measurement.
{"formula": "Al4CON2", "space_group": "I-42m", "property": "Seebeck coefficient against doping and temperature", "of": {"carriers": "electrons"}, "method": {"name": "Boltzmann equation at a constant relaxation time, on HSE06's bands with spin–orbit coupling, as our own script fitted them to its levels and r²SCAN's", "program": "The DFT code and BoltzTraP2 26.3.1", "known_error": "In our only tests with gaps over 1 eV in r²SCAN, on three oxides and TiCoSb, whose gaps reach 2.2 eV, it fell short of all 14 measured coefficients, typically by a third."}, "notes": ["BoltzTraP2 interpolated the bands from 172 k-points that symmetry leaves distinct, and misses further points near the edges by about 1 meV.", "Each mass is that of one parabolic band with as many electrons and the same conductivity or Seebeck coefficient.", "The values without an axis are for grains of all orientations side by side.", "While one sign of carrier conducts, the coefficient depends on how the relaxation time changes with energy, and not on its length. The second set of values has scattering in proportion to the density of states, which in doped crystals missed measurements by more, nearly always falling short, and sometimes had the wrong sign.", "Doping only moves the Fermi level in the static crystal's bands, which is crude at 10²¹ per cm³. Phonon drag and polarons are left out, and whether the crystal can be so doped or so heated isn't calculated.", "The remaining notes are on the crystal's structure and ground state.", "The gap in r²SCAN is typically 20 to 30% too narrow, by our tests."], "caution": "Some of these results are doubtful; see the notes after them.", "values": {"net_doping_per_cm3": [1e+18, 1e+19, 1e+20, 1e+21], "seebeck_coefficient_microvolt_per_K": {"300 K": [-375, -187, -55, null], "600 K": [-465, -270, -105, null], "900 K": [-520, -324, -148, null]}, "seebeck_coefficient_with_scattering_by_density_of_states_microvolt_per_K": {"300 K": [-326, -146, -35, null], "600 K": [-416, -224, -69, null], "900 K": [-467, -272, -99, null]}, "seebeck_coefficient_by_axis_microvolt_per_K": {"a": {"300 K": [-375, -187, -56, null], "600 K": [-466, -272, -106, null], "900 K": [-523, -327, -151, null]}, "c": {"300 K": [-374, -186, -54, null], "600 K": [-463, -268, -102, null], "900 K": [-516, -320, -142, null]}}, "conductivity_over_relaxation_time_1e18_per_ohm_m_s": {"300 K": [0.07, 0.7, 6.7, null], "600 K": [0.068, 0.68, 6.6, null], "900 K": [0.067, 0.67, 6.5, null]}, "conductivity_over_relaxation_time_by_axis_1e18_per_ohm_m_s": {"a": {"300 K": [0.066, 0.66, 6.4, null], "600 K": [0.065, 0.65, 6.3, null], "900 K": [0.064, 0.64, 6.3, null]}, "c": {"300 K": [0.078, 0.77, 7.2, null], "600 K": [0.075, 0.75, 7.1, null], "900 K": [0.072, 0.72, 6.9, null]}}, "fermi_level_above_the_conduction_band_bottom_eV": {"300 K": [-0.05, 0.03, 0.19, null], "600 K": [-0.15, -0.02, 0.18, null], "900 K": [-0.27, -0.09, 0.16, null]}, "conductivity_mass_in_electron_masses": {"300 K": [0.4, 0.4, 0.42, null], "600 K": [0.41, 0.41, 0.43, null], "900 K": [0.42, 0.42, 0.44, null]}, "seebeck_mass_in_electron_masses": {"300 K": [0.4, 0.4, 0.4, null], "600 K": [0.4, 0.4, 0.41, null], "900 K": [0.41, 0.41, 0.43, null]}, "highest_power_factor_over_relaxation_time_1e10_W_per_m_K2_s": {"300 K": 2.6, "600 K": 8.8, "900 K": 19}, "doping_at_that_power_factor_per_cm3": {"300 K": 2e+19, "600 K": 5e+20, "900 K": 5e+20}, "seebeck_coefficient_at_that_power_factor_microvolt_per_K": {"300 K": -130, "600 K": -54, "900 K": -79}, "with_a_coefficient_of_at_least_100_microvolt_per_K": {"highest_power_factor_over_relaxation_time_1e10_W_per_m_K2_s": {"600 K": 7.4, "900 K": 15}, "doping_at_that_power_factor_per_cm3": {"600 K": 7e+19, "900 K": 2e+20}, "seebeck_coefficient_at_that_power_factor_microvolt_per_K": {"600 K": -130, "900 K": -101}}, "gap_of_these_bands_eV": 3.02}, "structure": {"cell": {"a": 4.391, "c": 8.96}, "sites": [["Al", "8i", 0.2441, 0.2441, 0.1277], ["C", "2a", 0, 0, 0], ["O", "2b", 0, 0, 0.5], ["N", "4d", 0, 0.5, 0.25]], "relaxed_in": "r²SCAN", "starting_structure": "a calculated one from the Alexandria database"}, "ground_state": {"method": "r²SCAN", "program": "dft", "energy_above_hull_meV_per_atom": 72, "magnetic_order": "none"}, "notes_on_the_results": {"notes": ["The bands are r²SCAN's, corrected by a fit to HSE06's own levels at 60 k-points. Near the edges the fit misses a point that is left out of it by about 1 meV, on average.", "The bands have a gap of 3.02 eV, against a gap of 2.48 eV in r²SCAN with spin–orbit coupling.", "Within 0.3 eV of their bottom, the conduction bands have minima at the zone-boundary point k = (0, 0, 1) (one valley). Here k is in the reciprocal axes of the conventional cell. Valleys with a barrier of under 15 meV between them count as one.", "A null Seebeck coefficient at one doping is where the Fermi level would lie over 0.5 eV beyond the gap, which wasn't calculated.", "The highest power factor is sought among the dopings of 10¹⁷ to 10²¹ per cm³ that give the coefficient the carriers' own sign, and leave the Fermi level within 0.5 eV of the gap. At 600 and 900 K it is still rising at one of those limits. At 600 and 900 K its coefficient is under 100 μV/K in size, so the carriers' own conduction of heat would leave a poor thermoelectric."]}, "run_times": {"this_property": ["r²SCAN+SOC single point with band energies, 3 runs (8 atoms, 128 k-points): from 5 s (bands at 50 k-points) to 10 s (bands at 112 k-points) on 16 vCPUs (AMD EPYC), summing to 22 s.", "r²SCAN+SOC single point with band energies (8 atoms, 128 k-points, bands at 12 k-points): 10 s on 4 vCPUs (AMD EPYC).", "Gaussian-process model of a hybrid's correction to the bands, 3 runs: 1 to 2 s each on 4 vCPUs (AMD EPYC), summing to 4 s.", "HSE06+SOC single point with band energies, 2 runs (8 atoms, 75 k-points, light settings): 22 s (bands at 20 k-points) and 32 s (bands at 28 k-points) on 16 vCPUs (AMD EPYC).", "BoltzTraP2, band interpolation and Boltzmann transport (8 atoms, 10 bands, 172 irreducible k-points): 7 s on 4 vCPUs (AMD EPYC).", "BoltzTraP2, band interpolation and search for valleys (8 atoms, 10 bands, 172 irreducible k-points): 3 s on 4 vCPUs (AMD EPYC).", "Together these used 22 vCPU-minutes."]}}